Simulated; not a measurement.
{"material": "amorphous Ge₂₇As₁₂Se₆₁", "family": "selector and phase-change alloys", "design": {"base": "Se", "second": "As", "second_percent": 12, "third": "Ge", "third_percent": 27, "fourth": null, "fourth_percent": 0}, "nominal_atomic_percent": {"As": 12.0, "Ge": 27.0, "Se": 61.0}, "method": "One cell of this glass, which learned potentials quenched from the melt and DFT then relaxed. One cell's values scatter about the glass's. The melts were cooled under a load, which was chosen to bring six trial glasses near their measured densities. So fast a quench leaves more disorder than a real glass has, and the composition may really crystallise or unmix. VASP then calculated the cells in r²SCAN+rVV10 at one k-point, without spin. A cell counts as relaxed if no force is over 0.15 eV/Å. A learned potential proposes how the ions follow a strain or a field, and directions in which it slides are pinned. That can leave one cell's modulus a fifth too high. The moduli are Voigt's averages, an upper bound. Neighbours are counted within 0.4 Å of the sum of their covalent radii but not across four-membered rings, and their means are over the atoms. The mean bond length averages each kind of bond's median. The formation energy is from the elements' crystals and molecules, whose runs had their own cutoff and k-meshes, with no correction. The electrons' responses are plain r²SCAN's. The spectrum is of independent electrons on a finer mesh, with the empty bands raised by HSE06's shift. Tauc's line is fitted where α is 100,000 to 400,000 per cm. The index is at 1550 nm, from that spectrum alone. The index leaves out the defects' absorption, below the Tauc gap or under 0.25 eV in r²SCAN. A nearly gapless cell's index can be a fifth from the others'.", "check_against_measurements": {"summary": "Against measurements on chalcogenide films and glasses, this method's mean error, and its root-mean-square error in a change, were: density 3% low and 4% (32 cases, and 1 with no value); Young's modulus 14% low and 20% (32 cases); index 7% high and 11% (18 cases); dielectric constant κ 4% high and 24% (8 cases, and 2 with no value); Tauc gap 22% low and 29% (27 cases). Over amorphous materials of all sorts, they were 1% high and 2% for 50 bond lengths, and 1% high and 13% for 53 coordination numbers. Between like materials the Tauc gap did no better than predicting no change. There were too few cases to judge dielectric constant κ. No formation energy or thermal conductivity was compared.", "properties": {"density": {"bar": "met", "least_change_taken_as_resolved": "10%"}, "Young's modulus": {"bar": "missed, with an error in a change of 20%, against a bar of 13% and 44% for predicting no change", "least_change_taken_as_resolved": "22%"}, "refractive index": {"bar": "missed, with an error in a change of 11%, against a bar of 3.5% and 22% for predicting no change", "least_change_taken_as_resolved": "13%"}, "mean bond length": {"bar": "missed, with an error in a change of 2.7% among films, against a bar of 2% and 22% for predicting no change", "least_change_taken_as_resolved": "4%"}, "mean coordination number": {"bar": "missed, with an error in a change of 13% (15% among films), against a bar of 10% and 69% for predicting no change", "least_change_taken_as_resolved": "17%"}}, "failed": {"Tauc gap, between like materials": "an error in a change of 29%, against a bar of 9% and 24% for predicting no change"}}, "atoms_in_the_cell": {"As": 12, "Ge": 27, "Se": 61}, "density_g_per_cm3": 4.281, "youngs_modulus_gpa": 17.596, "mean_coordination": 2.66, "mean_bond_length_angstrom": 2.402, "formation_energy_ev_per_atom": -0.152, "static_dielectric_constant": 10.004, "refractive_index": 2.653, "tauc_gap_ev": 1.414, "bulk_modulus_gpa": 13.64, "shear_modulus_gpa": 6.847, "electronic_dielectric_constant": 6.773, "hse06_gap_between_levels_at_gamma_ev": 1.453, "failures": [], "structure_from_the_learned_potential": {"cubic_cell_side_angstrom": 14.317, "positions_angstrom": {"As": [[9.665, 5.943, 5.543], [12.134, 7.697, 1.551], [1.054, 9.733, 13.573], [13.637, 9.827, 5.666], [6.704, 12.41, 1.705], [12.522, 12.731, 3.734], [11.879, 4.85, 3.299], [2.65, 11.675, 13.911], [5.356, 4.841, 2.258], [6.859, 8.742, 6.905], [7.227, 13.425, 5.832], [4.46, 3.04, 10.42]], "Ge": [[11.614, 1.554, 8.891], [6.93, 1.992, 12.353], [0.688, 0.35, 14.293], [5.976, 11.954, 12.92], [9.071, 0.626, 6.27], [12.958, 2.613, 0.262], [2.555, 12.67, 7.089], [13.028, 4.395, 5.899], [1.249, 1.789, 7.201], [9.191, 8.882, 3.528], [5.987, 3.323, 5.778], [7.724, 6.383, 7.161], [2.871, 5.775, 12.148], [3.251, 7.62, 1.031], [0.014, 9.975, 8.897], [5.945, 0.115, 7.8], [6.052, 8.711, 3.625], [12.414, 10.579, 11.972], [8.905, 10.889, 11.205], [1.319, 13.436, 3.513], [7.947, 1.607, 9.233], [8.616, 0.729, 2.891], [14.079, 7.282, 11.244], [8.026, 8.435, 9.836], [6.827, 2.948, 0.351], [10.735, 2.121, 11.787], [1.131, 4.813, 8.966]], "Se": [[3.121, 5.956, 9.764], [10.221, 3.3, 9.767], [10.793, 9.695, 2.008], [13.84, 0.33, 4.385], [6.904, 3.728, 10.672], [6.521, 0.519, 4.036], [1.564, 10.378, 7.045], [9.469, 10.19, 9.035], [6.532, 5.28, 0.168], [0.984, 5.154, 6.637], [4.456, 1.801, 7.039], [3.029, 5.455, 1.91], [10.477, 6.007, 1.482], [4.973, 2.501, 1.761], [7.099, 12.353, 10.873], [1.376, 2.55, 9.551], [8.825, 2.733, 1.653], [5.801, 5.053, 7.537], [11.315, 5.522, 7.228], [11.962, 8.239, 11.773], [4.297, 9.407, 2.212], [12.158, 11.625, 5.907], [3.709, 3.612, 12.629], [12.666, 0.237, 0.549], [8.258, 2.771, 6.945], [0.673, 6.003, 13.03], [13.222, 11.734, 10.021], [13.092, 6.886, 3.667], [3.249, 13.04, 4.836], [10.536, 11.918, 12.525], [12.921, 2.077, 6.971], [10.171, 14.072, 8.206], [8.232, 8.807, 12.148], [0.857, 13.829, 8.137], [4.071, 7.632, 13.092], [0.154, 11.447, 2.97], [10.162, 8.306, 5.593], [1.529, 13.315, 12.57], [8.886, 6.368, 9.272], [8.914, 0.643, 12.233], [7.545, 10.557, 3.952], [5.053, 0.854, 11.416], [10.457, 1.008, 4.385], [9.011, 13.119, 1.61], [7.135, 10.606, 0.15], [5.637, 13.838, 14.306], [5.815, 8.723, 9.072], [13.406, 10.983, 14.086], [7.689, 7.181, 2.799], [4.919, 8.188, 5.626], [3.985, 11.08, 12.026], [1.127, 8.624, 1.37], [4.564, 12.434, 8.304], [13.348, 5.616, 9.763], [11.255, 3.768, 13.396], [12.915, 8.602, 7.607], [0.669, 2.524, 13.373], [13.734, 3.89, 2.073], [12.53, 0.798, 10.95], [2.298, 0.323, 1.747], [1.389, 8.798, 10.374]]}}, "structure_relaxed_by_dft": {"cubic_cell_side_angstrom": 14.387, "positions_angstrom": {"As": [[9.663, 5.91, 5.674], [12.366, 7.735, 1.604], [1.142, 9.842, 13.57], [13.665, 9.861, 5.702], [6.798, 12.471, 1.826], [12.41, 12.738, 3.761], [11.999, 4.862, 3.423], [2.661, 11.81, 14.0], [5.37, 4.922, 2.128], [6.986, 8.842, 6.98], [7.155, 13.579, 5.892], [4.433, 2.989, 10.543]], "Ge": [[11.613, 1.617, 8.922], [7.056, 1.944, 12.419], [0.647, 0.368, 14.346], [6.064, 12.041, 13.074], [9.073, 0.627, 6.392], [12.965, 2.61, 0.306], [2.35, 12.793, 7.052], [13.088, 4.558, 6.044], [1.108, 1.807, 7.129], [9.374, 8.881, 3.537], [6.187, 3.544, 5.652], [7.778, 6.455, 7.311], [2.898, 5.772, 12.268], [3.337, 7.692, 0.947], [0.021, 9.954, 8.931], [5.658, 0.469, 7.586], [6.231, 8.735, 3.621], [12.513, 10.58, 11.974], [8.971, 10.95, 11.322], [1.186, 13.451, 3.494], [7.532, 1.401, 9.222], [8.671, 0.755, 2.943], [14.189, 7.258, 11.255], [8.045, 8.49, 9.972], [6.943, 2.945, 0.319], [10.825, 2.131, 11.852], [1.181, 4.724, 9.06]], "Se": [[3.189, 5.842, 9.887], [10.323, 3.367, 9.882], [11.022, 9.736, 2.077], [13.757, 0.273, 4.331], [6.887, 3.603, 10.595], [6.553, 0.637, 4.047], [1.552, 10.429, 7.091], [9.537, 10.209, 9.158], [6.65, 5.288, 0.077], [1.004, 5.188, 6.748], [4.334, 2.028, 6.376], [3.044, 5.466, 1.65], [10.704, 6.063, 1.533], [5.037, 2.555, 1.696], [7.159, 12.417, 11.005], [1.365, 2.431, 9.516], [8.894, 2.761, 1.703], [5.852, 5.092, 7.57], [11.305, 5.526, 7.398], [12.063, 8.247, 11.68], [4.306, 9.343, 2.358], [12.136, 11.607, 5.953], [3.729, 3.599, 12.761], [12.682, 0.215, 0.469], [8.212, 2.738, 7.128], [0.703, 6.106, 13.143], [13.407, 11.76, 10.082], [13.321, 6.849, 3.731], [3.114, 13.036, 4.815], [10.661, 11.933, 12.598], [12.868, 2.199, 6.945], [10.376, 14.089, 8.167], [8.221, 8.89, 12.288], [0.489, 13.862, 7.885], [4.156, 7.666, 13.087], [14.357, 11.471, 2.975], [10.279, 8.257, 5.628], [1.529, 13.424, 12.623], [8.901, 6.405, 9.446], [9.051, 0.617, 12.366], [7.754, 10.579, 3.958], [5.144, 0.802, 11.55], [10.45, 1.083, 4.498], [9.092, 13.197, 1.685], [7.2, 10.669, 0.243], [5.699, 13.898, 0.111], [5.864, 8.823, 9.12], [13.501, 10.989, 14.088], [7.867, 7.196, 2.787], [5.099, 8.227, 5.638], [4.07, 11.165, 12.176], [1.268, 8.799, 1.342], [4.303, 12.934, 8.372], [13.466, 5.47, 9.915], [11.316, 3.79, 13.476], [12.933, 8.629, 7.665], [0.63, 2.578, 13.51], [13.785, 3.784, 2.179], [12.601, 0.816, 10.944], [2.23, 0.257, 1.756], [1.444, 8.703, 10.313]]}}, "run_times": ["melt and quench on a learned NEP in LAMMPS, and an anneal on PET-MAD-S 1.6, 6 runs (100 atoms): 700 to 1,049 s each on 4 vCPUs (AMD EPYC, Intel Xeon).", "r²SCAN+rVV10 relaxation in VASP, 6 runs (100 atoms): 623 to 1,488 s each on 16 vCPUs (AMD EPYC, Intel Xeon).", "r²SCAN response to a field in VASP, 4 runs (100 atoms): 1,444 to 2,426 s each on 16 vCPUs (AMD EPYC).", "r²SCAN+rVV10 force constants in VASP, 4 runs (100 atoms): 516 to 948 s each on 16 vCPUs (AMD EPYC, Intel Xeon).", "r²SCAN+rVV10 elastic constants in VASP, 6 runs (100 atoms): 927 to 1,323 s each on 16 vCPUs (AMD EPYC, Intel Xeon).", "HSE06 levels in VASP, 4 runs (100 atoms): 214 to 351 s each on 16 vCPUs (AMD EPYC, Intel Xeon).", "r²SCAN optical spectrum in VASP, 4 runs (100 atoms): 509 to 782 s each on 16 vCPUs (AMD EPYC, Intel Xeon)."]}